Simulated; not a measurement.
{"formula": "In5Br3Cl2", "space_group": "C2/m", "property": "electric field gradients and quadrupole couplings", "method": {"name": "r²SCAN+rVV10", "program": "dft", "known_error": "In our tests on 74 crystals, 83 quadrupole couplings of various elements lay typically 10% from the measured ones, and within 25% four times in five, though small ones can be far off."}, "notes": ["The gradients are for atoms at rest. Vzz is the tensor's principal value of largest size. A coupling is the size of eQVzz/h, for the isotope's tabulated quadrupole moment Q (Stone, IAEA, INDC(NDS)-0833, 2021). A site's number counts its element's sites in the structure's order.", "Spin–orbit coupling is left out, which can move the gradients at and beside In. In our tests it moved some heavy elements' by next to nothing, and Bi's in Bi₂Se₃ by over half.", "The remaining notes are on the crystal's structure and ground state.", "The gap of a halide in r²SCAN+rVV10 is typically 25 to 35% too narrow, by our tests."], "caution": "The crystal's structure or ground state is in some doubt; see the notes after the results.", "values": {"sites": {"In1": {"Vzz_1e21_V_per_m2": -1.23, "asymmetry": 0.75, "isotope": "115In", "quadrupole_coupling_size_MHz": 23.0, "highest_NQR_line_MHz": 3.66}, "In2": {"Vzz_1e21_V_per_m2": -0.8, "asymmetry": 0.23, "isotope": "115In", "quadrupole_coupling_size_MHz": 14.8, "highest_NQR_line_MHz": 2.46}, "In3": {"Vzz_1e21_V_per_m2": 0.49, "asymmetry": 0.03, "isotope": "115In", "quadrupole_coupling_size_MHz": 9.1, "highest_NQR_line_MHz": 1.52}, "Br1": {"Vzz_1e21_V_per_m2": 1.39, "asymmetry": 0.27, "isotope": "79Br", "quadrupole_coupling_size_MHz": 10.4, "highest_NQR_line_MHz": 5.24}, "Br2": {"Vzz_1e21_V_per_m2": -0.68, "asymmetry": 0.43, "isotope": "79Br", "quadrupole_coupling_size_MHz": 5.04, "highest_NQR_line_MHz": 2.6}, "Cl": {"Vzz_1e21_V_per_m2": 0.54, "asymmetry": 0.05, "Vzz_axis": "towards a neighbouring In", "isotope": "35Cl", "quadrupole_coupling_size_MHz": 1.07, "highest_NQR_line_MHz": 0.533}}}, "structure": {"cell": {"a": 16.343, "b": 5.487, "c": 6.724, "beta": 105.99}, "sites": [["In", "2a", 0, 0, 0], ["In", "4i", 0.1997, 0, 0.8008], ["In", "4i", 0.4071, 0, 0.6264], ["Br", "2c", 0, 0, 0.5], ["Br", "4i", 0.2019, 0, 0.2979], ["Cl", "4i", 0.4026, 0, 0.0914]], "relaxed_in": "r²SCAN+rVV10", "starting_structure": "a calculated one from the Alexandria database"}, "ground_state": {"method": "r²SCAN+rVV10", "program": "dft", "energy_above_hull_meV_per_atom": 56, "magnetic_order": "none"}, "notes_on_the_results": {"notes": ["By Löwdin's projections, Cl's p orbital along the axis of Vzz holds 1.80 electrons, and the two across it 1.82 each on average. These counts move charge from anions to cations, so they compare only between sites with like neighbours, and to about 0.03 electron. In our tests an imbalance of under 0.2 electron followed the gradient poorly.", "The remaining notes are on the crystal's structure and ground state.", "The crystal's relaxation moved far from the starting structure."]}, "run_times": {"this_property": ["r²SCAN+rVV10 single point with electric field gradients (10 atoms, 147 k-points): 13 s on 16 vCPUs (Intel Xeon).", "r²SCAN+rVV10 single point (10 atoms, 147 k-points): 12 s on 16 vCPUs (Intel Xeon).", "Together these used 6.7 vCPU-minutes."]}}